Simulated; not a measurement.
{"formula": "SrHf4Se8", "space_group": "R-3m", "property": "plasma frequency and Fermi velocity", "method": {"name": "r²SCAN+rVV10", "program": "The DFT code and BoltzTraP2 26.3.1", "known_error": "In our tests on 28 metals, its plasma frequencies missed the measured ones by 13% in the median and were mostly too high, most of all in the magnets Fe and FeSn, at 1.7 and 2.6 times the measured."}, "notes": ["BoltzTraP2 interpolated the bands from 198 irreducible k-points. The sums over the Fermi surface are at 300 K, without spin–orbit coupling. The plasma frequency is Drude's, unscreened. All electrons are taken to have one mean free path λ, which isn't calculated. Correlations that make electrons heavier are left out."], "values": {"plasma_frequency_eV": 2.99, "rms_fermi_velocity_1e5_m_per_s": 5.43, "resistivity_times_mean_free_path_1e-16_ohm_m2": 30.6, "lowest_plasma_frequency_eV": 1.0, "highest_plasma_frequency_eV": 3.6, "resistivity_times_mean_free_path_along_best_axis_1e-16_ohm_m2": 21.3, "resistivity_times_mean_free_path_along_worst_axis_1e-16_ohm_m2": 245}, "structure": {"cell": {"a": 7.487, "c": 21.819}, "sites": [["Sr", "3a", 0, 0, 0], ["Hf", "3b", 0, 0, 0.5], ["Hf", "9d", 0.5, 0, 0.5], ["Se", "6c", 0, 0, 0.2388], ["Se", "18h", 0.1635, 0.8365, 0.5729]], "relaxed_in": "r²SCAN+rVV10", "starting_structure": "a calculated one from the Alexandria database"}, "ground_state": {"method": "r²SCAN+rVV10", "program": "dft", "energy_above_hull_meV_per_atom": 8, "magnetic_order": "none"}, "notes_on_the_results": {"notes": ["The plasma frequency is 3.60 eV in the ab plane and 1.00 along c, with a root mean square of 2.99. On their own k-mesh, these sums have 0.32 states per eV and atom at the Fermi level.", "The resistivity times λ is 21.3 × 10⁻¹⁶ Ω m² in the ab plane and 245 along c, with a harmonic mean of 30.6."]}, "run_times": {"this_property": ["r²SCAN+rVV10 single point with band energies, 5 runs (13 atoms, 162 k-points): from 11 s (bands at 32 k-points) to 73 s (bands at 320 k-points) on 16 vCPUs, summing to 3.5 min.", "BoltzTraP2, band interpolation and Boltzmann transport, 3 runs (13 atoms, 4 bands): from 2 s (32 irreducible k-points) to 2 s (198 irreducible k-points) on 4 vCPUs (AMD EPYC), summing to 6 s.", "Together these used 57 vCPU-minutes."]}}